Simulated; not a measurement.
{"formula": "NaPuF4", "space_group": "P4/mmm", "property": "altermagnetism and spin splitting", "method": {"name": "r²SCAN+U (U = 1 eV on Pu)", "program": "dft", "known_error": "Its classing of a given order agreed with a second analysis for all 137 antiferromagnets in our tests, so it is as sure as the calculated order and structure."}, "notes": ["In the calculated order, spins are opposed in all of the Pu–Pu pairs at 3.95 Å and in none at 5.54 Å. The real crystal's pattern can be another.", "The values leave out spin–orbit coupling.", "The remaining notes are on the crystal's structure and ground state.", "The moments on plutonium are the spins alone, without the orbital moment, which opposes the spin and is usually as large or larger. The real moments on plutonium, and their order, may be quite different, or they may vanish. With five 5f electrons plutonium's real moment is about 1 μB at most, and with six it is zero, so a larger spin here doesn't mean a larger real moment.", "With spin–orbit coupling a gap in r²SCAN+U is usually too narrow, so it needn't be nearer the real one than the gap without.", "r²SCAN+U can choose the wrong magnetic order, or give one to a crystal that really has none."], "caution": "The crystal's structure or ground state is in some doubt; see the notes after the results.", "values": {"is_altermagnet": false, "largest_spin_moment_within_a_sphere_μB": 4.45}, "structure": {"cell": {"a": 3.952, "c": 5.541}, "sites": [["Na", "1a", 0, 0, 0], ["Pu", "1d", 0.5, 0.5, 0.5], ["F", "4i", 0, 0.5, 0.259]], "relaxed_in": "r²SCAN+U (U = 1 eV on Pu)", "starting_structure": "a calculated one from the Alexandria database"}, "ground_state": {"method": "r²SCAN+U", "program": "dft", "energy_above_hull_meV_per_atom": 7, "magnetic_order": "antiferromagnetic"}, "notes_on_the_results": {"notes": ["It isn't an altermagnet, since a translation takes one spin's atoms to the other's, which makes the two spins' bands the same at every k-point. None of the orders that were searched is one.", "The remaining notes are on the crystal's structure and ground state.", "An order of the f orbitals strains the crystal by up to 1.0% and shifts atoms by up to 0.05 Å, which is averaged out in the structure that is given."]}}